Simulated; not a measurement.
{"formula": "Ag3P2O7", "space_group": "Imma", "property": "band gap and magnetic moments under pressure", "method": {"name": "r²SCAN, from cells of slightly less and more volume with the shape and atoms relaxed, at 0 K", "program": "dft", "known_error": "In our tests of r²SCAN on nine mostly stiff crystals without moments, the gap's dE/d ln V was on average 1.0 eV from the measured one and its dE/dP 7 meV per GPa, though a soft crystal's error per GPa can be many times that, and those tests say nothing of a magnet's slopes."}, "notes": ["The remaining notes are on the crystal's structure and ground state.", "r²SCAN can choose the wrong magnetic order, or give one to a crystal that really has none."], "caution": "The crystal's structure or ground state is in some doubt; see the notes after the results.", "structure": {"cell": {"a": 8.686, "b": 14.099, "c": 5.568}, "sites": [["Ag", "4c", 0.25, 0.25, 0.25], ["Ag", "8f", 0.2075, 0, 0], ["P", "8h", 0, 0.1461, 0.6132], ["O", "4e", 0, 0.25, 0.7358], ["O", "8h", 0, 0.0754, 0.8156], ["O", "16j", 0.1473, 0.139, 0.4618]], "relaxed_in": "r²SCAN", "starting_structure": "a calculated one from the Open Quantum Materials Database"}, "values": {"gap_slope_with_pressure_meV_per_GPa": -22.5, "gap_slope_with_log_volume_eV": 1.35, "least_direct_gap_slope_with_log_volume_eV": 1.35, "log_moment_slope_with_log_volume": 0.66, "hydrostatic_bulk_modulus_GPa": 59.9}, "ground_state": {"method": "r²SCAN", "program": "dft", "energy_above_hull_meV_per_atom": 0, "band_gap_eV": 0.21, "magnetic_order": "antiferromagnetic"}, "notes_on_the_results": {"notes": ["With 1% less and more volume (steps of 0.01 in ln V), and the shape and atoms relaxed, in the same magnetic order, the pressure changes by +0.61 and −0.59 GPa, which is a bulk modulus of 59.9 GPa. Each 1% of volume changes a by 0.49%, b by −0.15% and c by 0.65%.", "The r²SCAN gap changes by −12 meV when squeezed and by +15 meV when stretched, so dE/d ln V is 1.35 eV and dE/dP is −22.5 meV per GPa.", "The gap stays direct, so the least direct gap has nearly the same slope.", "The integral of the spin density's size, which is 0.07 μB per atom, changes by −0.63% when squeezed and by +0.68% when stretched, so d ln m/d ln V is 0.66.", "The remaining notes are on the crystal's structure and ground state.", "The crystal's relaxation began in space group C2/c with 24 atoms in the primitive cell, and ended within 0.03 Å of the higher symmetry of space group Imma.", "Without a U, the gap in r²SCAN of a compound with moments on an open d shell can be several times too narrow."]}, "run_times": {"this_property": ["r²SCAN relaxation in a fixed cell, 9 runs (24 atoms, 120 k-points, spin-polarised): from 46 s (2 steps) to 4.0 min (7 steps) on 16 vCPUs (AMD EPYC), summing to 13 min.", "r²SCAN single point with band energies, 3 runs (24 atoms, 120 k-points, bands at 196 k-points, spin-polarised): 67 to 77 s each on 16 vCPUs (AMD EPYC), summing to 3.6 min.", "Together these used 4.5 vCPU-hours."]}}